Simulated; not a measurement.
{"material": "amorphous Zn₇₄Hf₁₅Sn₁₁ oxide", "nominal_atomic_percent": {"Hf": 6.64, "O": 55.75, "Sn": 4.87, "Zn": 32.74}, "how_its_cells_were_made": "The learned potential PET-MAD-S 1.6 cooled 6 melts of about 101 atoms (starting temperature 2300 to 2700 K) at 57 to 150 K/ps, with its pressure corrected to DFT's, to 45% of their starting temperature, and then to 300 K in a few ps. VASP, in r²SCAN+rVV10 without spin, then relaxed each glass's atoms and volume at 0 K. Springs kept the hot anions from pairing. So fast a quench leaves more disorder than a real glass has, and the composition may really crystallise or unmix.", "cell": "Number 1 of 6. One cell's values scatter about the glass's.", "atoms_in_the_cell": {"Hf": 7, "O": 57, "Sn": 5, "Zn": 33}, "structure": {"method": "A learned potential's quench, last relaxed in r²SCAN+rVV10 by our DFT code.", "cubic_cell_side_angstrom": 10.848, "positions_angstrom": {"Hf": [[3.45, 0.64, 10.45], [0.31, 1.91, 1.72], [0.36, 1.46, 8.66], [0.3, 7.85, 3.45], [10.28, 6.87, 0.39], [10.25, 1.92, 4.95], [8.24, 9.85, 1.82]], "O": [[2.37, 7.77, 8.21], [10.42, 10.53, 9.84], [8.83, 0.53, 5.46], [9.27, 5.26, 1.0], [0.49, 3.65, 5.13], [2.85, 5.06, 6.25], [3.21, 1.91, 3.56], [2.04, 0.29, 8.89], [10.72, 2.37, 10.64], [7.17, 0.51, 2.74], [0.87, 5.65, 10.3], [3.74, 9.34, 0.14], [4.71, 7.02, 6.14], [6.0, 4.47, 10.81], [7.31, 8.82, 3.3], [8.43, 3.41, 5.98], [1.11, 3.71, 2.18], [0.97, 3.29, 8.37], [0.58, 1.03, 3.66], [9.22, 7.41, 9.62], [3.61, 10.01, 6.45], [6.51, 1.6, 7.5], [0.7, 6.47, 2.06], [3.35, 6.6, 0.88], [1.82, 0.69, 1.03], [7.53, 9.95, 10.77], [1.63, 7.35, 4.9], [1.52, 9.23, 2.57], [9.16, 1.65, 8.49], [8.89, 4.63, 9.1], [3.9, 2.49, 10.02], [3.38, 4.94, 3.33], [6.07, 7.72, 0.7], [7.75, 2.41, 0.34], [10.66, 5.86, 7.03], [8.43, 9.53, 7.63], [6.17, 9.62, 5.93], [4.16, 7.73, 3.54], [9.73, 0.34, 1.53], [0.54, 9.26, 7.06], [6.69, 6.12, 3.55], [5.69, 8.12, 8.61], [5.99, 2.98, 2.48], [4.91, 0.88, 1.05], [9.74, 8.75, 4.5], [9.74, 8.41, 1.67], [5.82, 1.37, 4.93], [3.97, 5.68, 9.25], [5.99, 4.22, 7.67], [9.79, 6.08, 3.98], [5.41, 4.39, 5.11], [4.17, 10.27, 3.23], [7.93, 6.75, 6.39], [0.48, 1.15, 6.6], [4.96, 10.78, 9.16], [9.55, 2.78, 3.08], [1.05, 8.26, 10.59]], "Sn": [[5.65, 9.24, 10.28], [5.04, 1.24, 3.04], [6.35, 2.95, 6.02], [3.34, 6.33, 4.76], [2.44, 6.82, 9.96]], "Zn": [[7.22, 10.6, 4.61], [0.53, 9.9, 0.85], [9.76, 9.66, 6.15], [8.3, 7.34, 4.19], [5.45, 4.64, 3.16], [1.89, 10.68, 6.67], [2.16, 3.41, 3.98], [5.92, 7.62, 2.62], [4.93, 3.8, 9.22], [9.62, 5.03, 5.57], [6.41, 6.0, 5.52], [2.21, 5.27, 1.74], [0.94, 7.38, 6.77], [10.17, 4.71, 2.66], [7.92, 4.39, 10.83], [4.4, 5.44, 7.37], [6.99, 8.32, 7.14], [10.71, 4.15, 9.74], [5.24, 0.1, 7.21], [4.58, 9.28, 4.82], [9.02, 6.3, 8.06], [2.3, 0.17, 3.16], [1.05, 9.34, 8.96], [1.19, 4.37, 6.86], [8.21, 3.28, 8.02], [8.97, 1.15, 10.48], [5.17, 6.15, 0.04], [4.08, 8.39, 7.53], [8.07, 0.53, 7.34], [7.87, 2.31, 2.32], [3.31, 8.59, 1.9], [5.75, 2.53, 0.46], [8.99, 9.29, 9.44]]}}, "density": {"method": "The volume that VASP's r²SCAN+rVV10 gave after the learned potential's quench.", "known_error": "It was 4% from the measured density (root mean square) in 45 oxide glasses and dense films.", "g_per_cm3": 6.39}, "thermal_conductivity": {"method": "Calculated by the harmonic theory of Allen and Feldman, in r²SCAN+rVV10 without spin, by our plane-wave PAW DFT code. That relaxed the cell's atoms again at its volume, to 0.003 eV/Å, and found its force constants by perturbation theory, at 500 eV and Γ. They were interpolated to 4×4×4 wavevectors, with the long-ranged forces of the Born charges. A mode's diffusivity sums its couplings to the others by the heat flux, and we gave that sum's delta function a Gaussian's standard deviation of 0.92 meV, which is four spacings of the lower half of the modes. The modes have Bose–Einstein statistics, and the structure is frozen at every temperature. Anharmonicity, the long free paths of sound waves, any electrons' heat and a film's interfaces are left out.", "known_error": "It usually reads low, and it failed its check on films. For about 55 bulk oxide glasses at room temperature, it gave a median 0.8 of the measured value, and 0.65 to 1.1 for eight in ten. About a quarter of those were measured as diffusivities, which we multiplied by our own heat capacities. For 19 oxide and nitride films the median was 0.8 too, but that range was 0.5 to 1.6, and it predicted the changes between one laboratory's films no better than assuming none. In–Zn and In–Ga–Zn oxides read 0.45 to 0.75, and no oxide of Hf or Zr could be checked. Other temperatures are nearly unchecked, and the cold values can be much lower still, as Si₃N₄'s was at 100 K.", "cautions": ["Some of these results are doubtful; see the notes after them."], "at_300_k_w_per_m_k": 0.789, "along_x_y_and_z_at_300_k_w_per_m_k": [0.77, 0.813, 0.785], "by_temperature_w_per_m_k": {"100 K": 0.46, "150 K": 0.592, "200 K": 0.683, "250 K": 0.746, "300 K": 0.789, "400 K": 0.842, "500 K": 0.87, "600 K": 0.887}, "notes_on_the_results": {"cautions": ["In this cell, some interpolated modes away from Γ are imaginary, and are left out."]}}, "dielectric_response": {"method": "Perturbation theory in r²SCAN+rVV10 by our DFT code, on a shifted 2×2×2 mesh, with the ions' part from the harmonic modes at Γ. One soft mode can dominate that part in a cell.", "known_error": "These weren't themselves checked against measurements. In 356 oxide cells both constants were a median 2% above those of a method in VASP, whose static constant erred by about 25% against measured oxides. That one was 1.6 to 1.8 times too high for five of nine films with much La or Zr, and only 0.4 to 0.6 of the four highest measured constants, those of Nb₂O₅, SrTa₂O₆, LaLuO₃ and a bismuth borate.", "electronic_dielectric_constant": 4.1, "static_dielectric_constant": 15.0, "mean_born_charges_e": {"Hf": 4.91, "O": -2.17, "Sn": 3.81, "Zn": 2.13}}, "notes_on_the_results": {"remarks": ["1 of the 6 melts showed Bragg peaks at first, and ended amorphous only when cooled again, faster."]}, "run_times": ["r²SCAN+rVV10 relaxation, perturbation theory with a field and Allen–Feldman sums in our DFT code (102 atoms): 722 s on 16 vCPUs (AMD EPYC)."]}